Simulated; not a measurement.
{"formula": "CsFe2GeI8", "space_group": "P1", "property": "electric field gradients and quadrupole couplings", "method": {"name": "r²SCAN+U+rVV10 (U = 2.5 eV on Fe)", "program": "dft", "known_error": "In our tests on 74 crystals, none a known magnet or with a U, 83 quadrupole couplings lay typically 10% from the measured ones, but small ones can be far off, and in four salts with nearly degenerate d orbitals Fe's Mössbauer splittings were mostly 1.6 to 3 times too large."}, "notes": ["The gradients are for atoms at rest. Vzz is the tensor's principal value of largest size. A coupling is the size of eQVzz/h, for the isotope's tabulated quadrupole moment Q (Stone, IAEA, INDC(NDS)-0833, 2021). A site's number counts its element's sites in the structure's order.", "Spin–orbit coupling is left out, which can move the gradients at and beside I. In our tests it moved some heavy elements' by next to nothing, and Bi's in Bi₂Se₃ by over half.", "The gradients are those of the magnetic state, whose order, uneven filling of the orbitals or slight distortion can give a site a gradient or an asymmetry that the structure's symmetry forbids. Where it makes a site's atoms differ, the largest is given. An NQR line leaves out the hyperfine field of that order, which would split it.", "The remaining notes are on the crystal's structure and ground state.", "In our tests on five chlorides and bromides, the gap in r²SCAN with a U was up to 1.5 eV too narrow.", "r²SCAN+U+rVV10 can choose the wrong magnetic order, or give one to a crystal that really has none.", "With a U, an order of the d orbitals can distort a crystal far more than it really does."], "caution": "Some of these results are doubtful; see the notes after them.", "values": {"sites": {"Cs": {"Vzz_1e21_V_per_m2": -5.36, "asymmetry": 0.78, "isotope": "133Cs", "quadrupole_coupling_size_MHz": 0.444, "highest_NQR_line_MHz": 0.089}, "Fe1": {"Vzz_1e21_V_per_m2": -1.9, "asymmetry": 0.97}, "Fe2": {"Vzz_1e21_V_per_m2": 16.7, "asymmetry": 0.25}, "Ge": {"Vzz_1e21_V_per_m2": -1.67, "asymmetry": 0.93, "isotope": "73Ge", "quadrupole_coupling_size_MHz": 7.89, "highest_NQR_line_MHz": 1.22}, "I1": {"Vzz_1e21_V_per_m2": 37.0, "asymmetry": 0.64, "Vzz_axis": "at 43° to its shortest bond (to Fe)", "isotope": "127I", "quadrupole_coupling_size_MHz": 616, "highest_NQR_line_MHz": 173}, "I2": {"Vzz_1e21_V_per_m2": 31.3, "asymmetry": 0.53, "Vzz_axis": "at 16° to its shortest bond (to Fe)", "isotope": "127I", "quadrupole_coupling_size_MHz": 520, "highest_NQR_line_MHz": 149}, "I3": {"Vzz_1e21_V_per_m2": 34.3, "asymmetry": 0.5, "Vzz_axis": "at 15° to its shortest bond (to Fe)", "isotope": "127I", "quadrupole_coupling_size_MHz": 571, "highest_NQR_line_MHz": 164}, "I4": {"Vzz_1e21_V_per_m2": 31.3, "asymmetry": 0.08, "Vzz_axis": "towards a neighbouring Fe", "isotope": "127I", "quadrupole_coupling_size_MHz": 520, "highest_NQR_line_MHz": 156}, "I5": {"Vzz_1e21_V_per_m2": 29.1, "asymmetry": 0.19, "Vzz_axis": "towards a neighbouring Fe", "isotope": "127I", "quadrupole_coupling_size_MHz": 484, "highest_NQR_line_MHz": 144}, "I6": {"Vzz_1e21_V_per_m2": 35.9, "asymmetry": 0.64, "Vzz_axis": "at 36° to its shortest bond (to Fe)", "isotope": "127I", "quadrupole_coupling_size_MHz": 597, "highest_NQR_line_MHz": 168}, "I7": {"Vzz_1e21_V_per_m2": -37.0, "asymmetry": 0.92, "Vzz_axis": "at 90° to its shortest bond (to Fe)", "isotope": "127I", "quadrupole_coupling_size_MHz": 616, "highest_NQR_line_MHz": 165}, "I8": {"Vzz_1e21_V_per_m2": 33.2, "asymmetry": 0.45, "Vzz_axis": "towards a neighbouring Fe", "isotope": "127I", "quadrupole_coupling_size_MHz": 552, "highest_NQR_line_MHz": 159}}}, "structure": {"cell": {"a": 7.172, "b": 7.21, "c": 10.664, "alpha": 81.57, "beta": 81.52, "gamma": 69.3}, "sites": [["Cs", "1a", 0, 0, 0], ["Fe", "1a", 0.3899, 0.4259, 0.2878], ["Fe", "1a", 0.5999, 0.6421, 0.7105], ["Ge", "1a", 0.9824, 0.0122, 0.5167], ["I", "1a", 0.1984, 0.7257, 0.7045], ["I", "1a", 0.2482, 0.2806, 0.4956], ["I", "1a", 0.2839, 0.8078, 0.2944], ["I", "1a", 0.2992, 0.3548, 0.0816], ["I", "1a", 0.6358, 0.7311, 0.9305], ["I", "1a", 0.7055, 0.2424, 0.7105], ["I", "1a", 0.7439, 0.7833, 0.4884], ["I", "1a", 0.774, 0.3146, 0.2856]], "relaxed_in": "r²SCAN+U+rVV10 (U = 2.5 eV on Fe)", "starting_structure": "a calculated one from the Alexandria database"}, "ground_state": {"method": "r²SCAN+U+rVV10", "program": "dft", "energy_above_hull_meV_per_atom": 101, "magnetic_order": "antiferromagnetic"}, "notes_on_the_results": {"notes": ["By Löwdin's projections, I1's p orbital along the axis of Vzz holds 1.58 electrons, and the two across it 1.86 each on average; I6's p orbital along the axis of Vzz holds 1.61 electrons, and the two across it 1.86 each on average; I7's p orbital along the axis of Vzz holds 1.93 electrons, and the two across it 1.69 each on average. These counts move charge from anions to cations, so they compare only between sites with like neighbours, and to about 0.03 electron. In our tests such counts followed large changes of a gradient, but not always those of about 10%.", "Where the asymmetry is near 1, Vzz's sign and axis say little.", "The remaining notes are on the crystal's structure and ground state.", "The crystal's relaxation began in space group C2/m with 12 atoms in the primitive cell, and didn't keep that symmetry.", "The electrons with a U may settle in several states, and this is the lowest that a search found in this cell."]}, "run_times": {"this_property": ["r²SCAN+U+rVV10 single point with electric field gradients (24 atoms, 48 k-points, spin-polarised): 2.8 min on 16 vCPUs (AMD EPYC).", "r²SCAN+U+rVV10 single point (24 atoms, 48 k-points, spin-polarised): 8.4 min on 16 vCPUs (Intel Xeon).", "Together these used 3.0 vCPU-hours."]}}